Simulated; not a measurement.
{"film": "amorphous In–Ga–Zn oxide (In:Ga:Zn = 10:1:1)", "defect": "one H in an oxygen vacancy", "method": "Plane-wave PAW DFT in VASP 6.6.1, with the potentials In_d, Ga_d_GW, Zn, O and H, at 450 eV, in a periodic amorphous cell of about 72 metal atoms, made self-consistent at the one k-point (¼, ¼, ¼). Each run begins with a rough one in PBEsol, which in a charged cell gives a BRMIX warning, as it starts from neutral atoms. Every run is a single point at a structure that r²SCAN relaxed in our DFT code, in a cell that a learned potential had quenched. A defect's structure is a minimum from a search about one site. It needn't be the lowest there, nor its charge the stable one. The cell has one defect for about 100 O, and a uniform background cancels any charge. Its O are matched to the perfect film's by the least movement, which also names any vacant site, and a distance from the defect is from the nearest of that site and its H. r²SCAN and LAK are meta-GGAs, and HSE06 is a screened hybrid. A shift is a core electron's binding energy, as XPS sees it, less its element's mean in the perfect cell. An initial-state shift has no hole, and is that of the depth of r²SCAN's 1s level, for the metals too. A shift with the hole comes from the cost in total energy of taking an electron from one atom's O 1s, In 3d, Ga 2p or Zn 2p shell and out of the cell, while the valence electrons relax, without spin, and the atoms and the other core electrons are held. That cost less the 1s level's depth is set against its mean over eight O, or two atoms of that metal, drawn at random from the perfect cell, and the difference is added to the initial-state shift. A defect's cell is aligned with the perfect one on the levels of the half of the atoms that lie furthest from the defect. The atoms described are any hydroxyl's O, the nearest metal to any H on metal and, where electrons are trapped, the nearby metal or pair of metals whose spheres gain most s electrons in r²SCAN. Beside an H, those must also match the metals that hold the electrons in our DFT code. If that leaves no O or no metal, the most changed one is added, which is that within 4 Å whose 1s level the defect moves most, up or down. In, Ga and Zn count as bonded to O within 2.65, 2.35 and 2.5 Å, and to H within 2.45, 2.2 and 2.25, and H to O within 1.3.", "film's_making": "The film is modelled by 7 cubic, periodic and stoichiometric cells of 177 atoms, with no surface and no hydrogen of their own. A learned potential cooled each from a melt, at 30 K/ps from 1,900 to 700 K, at no pressure. Most compositions were cooled more slowly, but those like this one then tend to crystallise. 1 more of this film's cells was dropped for beginning to crystallise. r²SCAN relaxed the cells to zero pressure, though a cube keeps a shear stress of about 1 GPa, and aged them: it put a vacancy (neutral, and +2) or a proton at each O, or a hydride beside each metal atom, relaxed, undid that and relaxed again, and kept any form that was over 0.04 eV lower with no O–O or metal–metal bond. A wider search can still find lower ones. A sputtered or ALD film isn't made so, and its structure may differ.", "known_errors": "An initial-state shift can have the wrong sign beside a defect: in our first 450 or so defects, r²SCAN's hole added 0.4 to 1.0 eV at a hydroxyl, and took 0.3 to 1.0 eV from a metal with trapped electrons, 0.2 ± 0.1 from a hydride's metal and 0.1 ± 0.2 from an O beside a vacancy. Beside a charged defect that was alone, with no free carriers, the shifts would be roughly 0.2 eV higher for each positive charge and lower for each negative one, which can be 100% of them, and that isn't added. The few drawn atoms leave the zero of the shifts with a hole unsure by about 0.04 eV, or 8% of a shift of 0.5 eV. In five defects' cells, a cutoff of 600 eV or four k-points moved r²SCAN's shifts by at most 0.01 eV, or 2% of their mean size. Between gases, such shifts were within about 5% of those of PySCF with all electrons, though each metal had only two or three gases. No larger cell was tried, and no second code has repeated a film.", "lab_check": "Against hydroxyls' measured O 1s shifts in eight crystalline hydroxides and oxyhydroxides, r²SCAN's were 14% (0.16 eV) off on average, mostly too small, which passes our bar of 25%. LAK's and HSE06's were 12% off. In amorphous InGaZnO₄, ZnGa₂O₄ and ZnAl₂O₄, seven separations of O 1s from a metal's line, less the same in that metal's own oxide, were 92% (0.23 eV) off in r²SCAN, which misses that bar, though the sources themselves scatter by 0.1 to 0.3 eV. The shifts of metal–metal bonds in GaSe and InSe had the right sign and were 33% too small, but are too few for a test. No shift at a vacancy or a hydride was checked.", "series": "XPS shifts: single H atoms in oxygen vacancies in amorphous In–Ga–Zn oxide (In:Ga:Zn = 10:1:1)", "cell": {"name": "cell 4, site 117", "atoms_with_no_defect": "In60 Ga6 Zn6 O105", "side_Å": 13.36, "film's_density_g/cm³": 6.57}, "charge": "+1", "hydrogen_is": "H on metal", "metals_about_the_vacant_site_in_the_perfect_film": "In3", "atoms_within_4_Å_of_the_defect_or_described_below,_by_their_numbers_in_this_cell,_xyz_in_Å": "the vacant site: -0.13 -0.05 -0.34; H 176: 0.00 0.00 0.00; In 59: -1.26 1.20 0.40; In 51: 1.05 -1.59 0.78; In 33: 1.28 0.74 -1.99; O 89: 1.95 -1.09 -1.14; O 103: 1.95 1.93 -0.41; O 173: -2.32 1.54 -1.29; O 98: -0.64 -1.99 2.04; O 79: -0.26 0.40 -3.24; O 93: 0.10 -3.03 -0.82; O 112: -2.54 0.40 1.74; O 156: -0.35 2.87 1.20; In 44: -2.27 0.06 -2.74; O 150: -2.54 -1.68 -1.74; O 154: 2.55 -0.62 2.05; Ga 61: -2.08 -1.12 2.69; In 10: 1.05 -2.59 -2.62; Ga 65: 1.41 3.31 0.71", "atoms": [{"line": "O 1s of atom 89", "is": "the most changed O within 4 Å", "neighbours_(and_how_many_O_each_metal_has)": "Zn at 1.95 Å (4 O), In at 2.13 Å (4 O), In at 2.17 Å (5 O), In at 2.29 Å (5 O)", "from_the_defect_Å": 2.46, "in_the_perfect_film": "Zn at 1.89 Å (4 O), In at 2.14 Å (5 O), In at 2.21 Å (6 O), In at 2.21 Å (5 O)", "moved_from_there_Å": 0.21, "initial-state_shift_in_r²SCAN_eV": 0.55, "of_which_the_change_from_the_perfect_film_eV": 0.49, "shift_with_the_hole_eV": {"r²SCAN": 0.53, "LAK": 0.51, "HSE06": 0.55}}, {"line": "In 3d of atom 59", "is": "the nearest metal to an H on metal", "neighbours": "O at 2.02, 2.03 and 2.06 Å; H at 1.79 Å; nearest metal Ga at 3.37 Å", "from_the_defect_Å": 1.79, "in_the_perfect_film": "O at 2.01, 2.03, 2.04 and 2.06 Å; nearest metal In at 3.39 Å", "moved_from_there_Å": 0.19, "initial-state_shift_in_r²SCAN_eV": 0.72, "of_which_the_change_from_the_perfect_film_eV": 0.62, "shift_with_the_hole_eV": {"r²SCAN": 0.63, "LAK": 0.58, "HSE06": 0.69}}], "other_atoms_within_4_Å": {"columns": "the atom (and its neighbours), its distance from the defect in Å, its initial-state shift in r²SCAN, and the change in that from the perfect film, in eV", "rows": ["In 51 (5 O and 1 H, was 6 O) 2.06 0.51 0.57", "In 33 (4 O, was 5 O) 2.31 0.56 0.74", "O 103 (In2Ga) 2.77 0.38 0.34", "O 173 (In3) 2.87 0.37 0.12", "O 98 (In2Ga) 2.92 0.12 0.21", "O 79 (In3) 2.93 0.35 0.35", "O 93 (In4) 3.03 0.21 0.15", "O 112 (In2Ga) 3.10 0.24 0.09", "O 156 (In2Ga) 3.13 0.87 0.02", "In 44 (5 O, was 4 O) 3.21 -0.17 -0.08", "O 150 (In2Zn) 3.22 -0.53 -0.03", "O 154 (In3) 3.33 0.15 0.15", "Ga 61 (4 O) 3.58 -0.10 0.09", "In 10 (5 O) 3.61 0.25 0.17", "Ga 65 (4 O) 3.67 0.39 0.08"]}, "initial-state_shifts_in_r²SCAN_of_the_cell's_104_O": {"mean_change_from_the_perfect_film_of_the_10_within_4_Å_eV": 0.19, "greatest_eV": {"here": 0.87, "at_the_same_sites_in_the_perfect_film": 0.85}, "number_over_+0.8_eV": {"here": 1, "at_the_same_sites_in_the_perfect_film": 1}}, "rough_addition_to_the_shifts_beside_the_defect_if_it_were_alone,_with_no_background_or_free_carriers,_as_a_point_charge_in_the_film's_calculated_static_permittivity_eV": 0.17, "mean_seconds_for_one_hole_on_16_vCPUs,_with_the_last_two_starting_from_r²SCAN's_orbitals": {"the start in PBEsol": 306, "r²SCAN": 467, "LAK": 584, "HSE06": 3272}, "run_times": ["r²SCAN ground state, with core levels and field gradients, in VASP, 2 runs (177 atoms): 603 to 661 s each on 16 vCPUs (Intel Xeon).", "single points with a core hole in r²SCAN, then LAK, then HSE06, in VASP, 2 runs (177 atoms): 3,953 to 5,306 s each on 16 vCPUs (AMD EPYC).", "LAK ground state, with core levels and field gradients, in VASP (177 atoms): 1,089 s on 16 vCPUs (AMD EPYC).", "HSE06 ground state, with core levels and field gradients, in VASP (177 atoms): 4,021 s on 16 vCPUs (AMD EPYC)."]}